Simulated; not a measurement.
{"formula": "Ba2YScS5", "space_group": "Cmc2_1", "property": "orbital make-up of the electronic states", "method": {"name": "r²SCAN+rVV10, with Löwdin's projections of the states", "program": "our DFT code", "known_error": "In our tests on 61 crystals, our DFT code and VASP agreed within 0.05 eV on a centre and 1 point on a share nine times in ten, but another choice of orbitals often changes a share by 10 to 60% of itself, and typically moves a centre by 0.1 eV, or by 0.3 for an early metal's d and 0.7 for a metal's p."}, "notes": ["Our DFT code projects the states on free atoms' orbitals, made orthogonal by Löwdin's method, and our own script averages over energy, so counts and shares are approximate.", "A shell's centre is the mean energy of the middle 80% of its filled states, over all its element's atoms, and its marks are the means around their 10% and 90% points. Its count includes its share of the bonds, so a formally empty shell has one too.", "Energies are from the valence-band top, and states are counted down to −17 eV. A shell may have gaps between its marks, so its centre is a mean and needn't be a level. Weight in a distant band can pull a mark far out, and the centre too.", "The shares of the highest filled and the lowest empty state are means over any states that are degenerate with them. Those within 0.3 eV can differ, since a flatter band nearby can outweigh that state.", "The rest of the states lies in shells that aren't named, such as most elements' outer s, or in no orbital, as between the atoms. Most metals' empty p shells aren't projected on, so their neighbours' counts and shares take in part of that weight.", "The empty d shell of Ba is projected on for the shares, and not for the counts.", "The d shells of Ba, Y and Sc are wide enough to take in part of the neighbours' states, so their weight in the filled states can be too high.", "These states are calculated without spin–orbit coupling, which would split Ba 5p.", "The remaining notes are on the crystal's structure and ground state.", "The gap in r²SCAN+rVV10 is typically 20 to 30% too narrow, by our tests."], "structure": {"cell": {"a": 4.187, "b": 17.012, "c": 13.14}, "sites": [["Ba", "4a", 0, 0.1066, 0], ["Ba", "4a", 0, 0.1425, 0.3844], ["Y", "4a", 0, 0.2121, 0.673], ["Sc", "4a", 0, 0.4736, 0.2348], ["S", "4a", 0, 0.0517, 0.64], ["S", "4a", 0, 0.2832, 0.0375], ["S", "4a", 0, 0.3234, 0.3059], ["S", "4a", 0, 0.3726, 0.6905], ["S", "4a", 0, 0.4899, 0.9119]], "relaxed_in": "r²SCAN+rVV10", "starting_structure": "a calculated one from the Alexandria database"}, "values": {"filled_shells": {"Ba 5p": {"electrons_per_atom": 6.0, "centre_eV": -11.75, "lower_mark_eV": -12.6, "upper_mark_eV": -10.5}, "Y 4d": {"electrons_per_atom": 1.8, "centre_eV": null, "lower_mark_eV": null, "upper_mark_eV": -1.0}, "Sc 3d": {"electrons_per_atom": 1.6, "centre_eV": null, "lower_mark_eV": null, "upper_mark_eV": -0.9}, "S 3p": {"electrons_per_atom": 5.1, "centre_eV": -1.65, "lower_mark_eV": -2.9, "upper_mark_eV": -0.6}}, "shares_within_0.3_eV_of_the_valence_band_top_percent": {"S 3p": 90, "Ba 5d": 5, "Sc 3d": 1, "Y 4d": 1, "the rest": 3}, "shares_within_0.3_eV_of_the_conduction_band_bottom_percent": {"Ba 5d": 42, "Y 4d": 38, "Sc 3d": 7, "S 3p": 5, "the rest": 9}, "shares_of_the_highest_filled_state_percent": {"S 3p": 92, "Ba 5d": 4, "Sc 3d": 1, "the rest": 3}, "shares_of_the_lowest_empty_state_percent": {"Ba 5d": 48, "Y 4d": 38, "Sc 3d": 4, "S 3p": 2, "the rest": 8}}, "ground_state": {"method": "r²SCAN+rVV10", "program": "our DFT code", "energy_above_hull_meV_per_atom": 56, "magnetic_order": "none"}, "notes_on_the_results": {"notes": ["Part of Y 4d lies far down, among the s bands, which pull its lower mark down to −11.4 eV, and can pull its centre too, which comes out at −3.10 eV, so neither is given as a value.", "Part of Sc 3d lies far down, among the s bands, which pull its lower mark down to −8.3 eV, and can pull its centre too, which comes out at −2.23 eV, so neither is given as a value.", "The highest energy at which Ba 5p holds most of the states is −11.50 eV, with no empty range between that and the next filled states."]}, "run_times": {"this_property": ["Our DFT code, r²SCAN+rVV10 single point with density of states, 2 runs (18 atoms, 108 k-points, 980-point k-mesh for the density of states): 2.0 to 2.5 min each on 16 vCPUs (AMD EPYC).", "Of these, the runs added for the analysis of the shells (methods run: r²SCAN+rVV10) used 31 vCPU-minutes.", "Of these, the runs added for the analysis of the band edges (methods run: r²SCAN+rVV10) used 41 vCPU-minutes.", "A calculation may also rest on runs that weren't added for it."]}}